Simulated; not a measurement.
{"material": "amorphous Hf₀.₇Nb₀.₃O₂.₁₅ on GaN", "family": "amorphous insulators on GaN and silicon carbide", "design": {"channel": "GaN", "host": "Hf", "guest": "Nb", "share": 0.3, "nitrogen": 0}, "what": "one periodic stack of amorphous Hf₀.₇Nb₀.₃O₂.₁₅ and GaN(0001), with two interfaces", "formula": "Ga120Hf23Nb10H18N120O80", "method": "Quenched from the melt with the learned potential PET-MAD, and partly relaxed in r²SCAN with the channel's inner planes held. The barriers use this stack's line-up, HSE06 edges for the channel, and dielectric-dependent PBE0 edges for the vibrating glass. The channel is two mirrored halves, whose backs are capped with hydrogen and face each other across a gap.", "check_against_measurements": {"summary": "Barriers for holes were compared with 18 photoemission values from three groups, mostly of simple oxides on GaN. A change of insulator within one group's values was 0.63 eV off, against 1.03 eV for predicting no change, but among the metal oxides alone it was hardly better than predicting no change. Barriers for electrons failed the same check (1.6 eV off, no better than no change), and oxynitrides, the interface's own dipole and the other properties are unchecked.", "properties": {"barrier for holes": {"bar": "missed, with an error in a change of 0.63 eV, where 0.5 was allowed and predicting no change gives 1.03", "least_change_taken_as_resolved": "0.65 eV"}}, "failed": {"barrier for electrons": "an error in a change of 1.63 eV, against a bar of 0.50 and 1.60 for predicting no change"}}, "known_limit": "Against 12 measured cases on GaN and SiC, ten of this method's conduction edges were within about 0.8 eV, as often high as low. MgO's was about 3 eV too low, and that of an oxide of Al and Ti 1.5 eV too high. So a change in the barrier for electrons between insulators was no better than predicting none.", "caveats": ["By our own rule, a cell is partly crystallised if its cations' strongest Bragg peak is over half a perfect crystal's. Glassy ones have 0.15 to 0.4 of it, and some lie between.", "The hybrid's gaps of these glasses can miss those of real films by about 2 eV either way. Silica's is 9.9 eV against a measured 8.9 (Afanas'ev and Stesmans, 2000), and MgO's barriers on GaN are 2.3 eV for holes and 0.1 for electrons, against a measured 1.2 and 2.8 (Supardan and colleagues, 2019)."], "against_photoemission": "This very pair wasn't compared. In the check's HfO₂ on GaN, the barrier for holes is 0.31 eV above the median of 2 series of measurements (whose values span 1.3 eV). This design may miss by another amount.", "quench_ps": 13.8, "partly_crystallised": false, "strongest_bragg_peak_of_the_cations": 0.262, "barriers_ev": {"electrons": 1.59, "holes": 0.831}, "r2scan_gap_at_one_k_point_ev": 2.306, "largest_force_left_ev_angstrom": 0.128, "structure_from_learned_potential": {"lattice_angstrom": [[9.567, 5.524, 0.0], [-9.567, 5.524, 0.0], [0.0, 0.0, 46.344]], "sites_fractional": [["Ga", 0.9976, 0.504, 0.6027], ["Ga", 0.163, 0.8292, 0.6061], ["Ga", 0.9965, 0.9994, 0.5981], ["Ga", 0.1616, 0.3379, 0.6036], ["Ga", 0.3347, 0.6673, 0.6066], ["Ga", 0.3267, 0.1636, 0.6065], ["Ga", 0.4894, 0.4925, 0.608], ["Ga", 0.6656, 0.8349, 0.6047], ["Ga", 0.5007, 0.9973, 0.6052], ["Ga", 0.6605, 0.3298, 0.6082], ["Ga", 0.8208, 0.6576, 0.6098], ["Ga", 0.8305, 0.1725, 0.605], ["N", 0.1692, 0.6692, 0.5911], ["N", 0.3301, 0.998, 0.593], ["N", 0.1632, 0.1681, 0.5909], ["N", 0.3318, 0.5, 0.5914], ["N", 0.4993, 0.8328, 0.5905], ["N", 0.4938, 0.3289, 0.5928], ["N", 0.66, 0.6611, 0.5937], ["N", 0.8326, 0.0051, 0.5911], ["N", 0.6624, 0.1673, 0.5912], ["N", 0.8248, 0.4984, 0.5924], ["N", 0.9906, 0.8269, 0.5933], ["N", 0.9961, 0.3358, 0.59], ["Ga", 0.1683, 0.6672, 0.5493], ["Ga", 0.3335, 1.0, 0.5501], ["Ga", 0.1683, 0.1686, 0.5485], ["Ga", 0.3345, 0.5011, 0.5496], ["Ga", 0.4994, 0.8331, 0.5492], ["Ga", 0.4999, 0.3332, 0.5504], ["Ga", 0.6657, 0.6649, 0.5506], ["Ga", 0.8314, 0.0009, 0.5485], ["Ga", 0.6658, 0.1673, 0.5496], ["Ga", 0.8309, 0.4993, 0.55], ["Ga", 0.9983, 0.8298, 0.5494], ["Ga", 0.9993, 0.3334, 0.5487], ["N", 0.0, 0.5, 0.5356], ["N", 0.1667, 0.8333, 0.5356], ["N", 0.0, 0.0, 0.5356], ["N", 0.1667, 0.3333, 0.5356], ["N", 0.3333, 0.6667, 0.5356], ["N", 0.3333, 0.1667, 0.5356], ["N", 0.5, 0.5, 0.5356], ["N", 0.6667, 0.8333, 0.5356], ["N", 0.5, 0.0, 0.5356], ["N", 0.6667, 0.3333, 0.5356], ["N", 0.8333, 0.6667, 0.5356], ["N", 0.8333, 0.1667, 0.5356], ["Ga", 0.0, 0.5, 0.4933], ["Ga", 0.1667, 0.8333, 0.4933], ["Ga", 0.0, 0.0, 0.4933], ["Ga", 0.1667, 0.3333, 0.4933], ["Ga", 0.3333, 0.6667, 0.4933], ["Ga", 0.3333, 0.1667, 0.4933], ["Ga", 0.5, 0.5, 0.4933], ["Ga", 0.6667, 0.8333, 0.4933], ["Ga", 0.5, 0.0, 0.4933], ["Ga", 0.6667, 0.3333, 0.4933], ["Ga", 0.8333, 0.6667, 0.4933], ["Ga", 0.8333, 0.1667, 0.4933], ["N", 0.1667, 0.6667, 0.4795], ["N", 0.3333, 1.0, 0.4795], ["N", 0.1667, 0.1667, 0.4795], ["N", 0.3333, 0.5, 0.4795], ["N", 0.5, 0.8333, 0.4795], ["N", 0.5, 0.3333, 0.4795], ["N", 0.6667, 0.6667, 0.4795], ["N", 0.8333, 1.0, 0.4795], ["N", 0.6667, 0.1667, 0.4795], ["N", 0.8333, 0.5, 0.4795], ["N", 0.0, 0.8333, 0.4795], ["N", 1.0, 0.3333, 0.4795], ["Ga", 0.1667, 0.6667, 0.4373], ["Ga", 0.3333, 1.0, 0.4373], ["Ga", 0.1667, 0.1667, 0.4373], ["Ga", 0.3333, 0.5, 0.4373], ["Ga", 0.5, 0.8333, 0.4373], ["Ga", 0.5, 0.3333, 0.4373], ["Ga", 0.6667, 0.6667, 0.4373], ["Ga", 0.8333, 1.0, 0.4373], ["Ga", 0.6667, 0.1667, 0.4373], ["Ga", 0.8333, 0.5, 0.4373], ["Ga", 0.0, 0.8333, 0.4373], ["Ga", 1.0, 0.3333, 0.4373], ["N", 0.0, 0.5, 0.4235], ["N", 0.1667, 0.8333, 0.4235], ["N", 0.0, 0.0, 0.4235], ["N", 0.1667, 0.3333, 0.4235], ["N", 0.3333, 0.6667, 0.4235], ["N", 0.3333, 0.1667, 0.4235], ["N", 0.5, 0.5, 0.4235], ["N", 0.6667, 0.8333, 0.4235], ["N", 0.5, 0.0, 0.4235], ["N", 0.6667, 0.3333, 0.4235], ["N", 0.8333, 0.6667, 0.4235], ["N", 0.8333, 0.1667, 0.4235], ["Ga", 0.0, 0.5, 0.3813], ["Ga", 0.1667, 0.8333, 0.3813], ["Ga", 0.0, 0.0, 0.3813], ["Ga", 0.1667, 0.3333, 0.3813], ["Ga", 0.3333, 0.6667, 0.3813], ["Ga", 0.3333, 0.1667, 0.3813], ["Ga", 0.5, 0.5, 0.3813], ["Ga", 0.6667, 0.8333, 0.3813], ["Ga", 0.5, 0.0, 0.3813], ["Ga", 0.6667, 0.3333, 0.3813], ["Ga", 0.8333, 0.6667, 0.3813], ["Ga", 0.8333, 0.1667, 0.3813], ["N", 0.1667, 0.6667, 0.3674], ["N", 0.3333, 1.0, 0.3674], ["N", 0.1667, 0.1667, 0.3674], ["N", 0.3333, 0.5, 0.3674], ["N", 0.5, 0.8333, 0.3674], ["N", 0.5, 0.3333, 0.3674], ["N", 0.6667, 0.6667, 0.3674], ["N", 0.8333, 1.0, 0.3674], ["N", 0.6667, 0.1667, 0.3674], ["N", 0.8333, 0.5, 0.3674], ["N", 0.0, 0.8333, 0.3674], ["N", 1.0, 0.3333, 0.3674], ["H", 0.3333, 1.0, 0.3454], ["H", 0.1667, 0.1667, 0.3454], ["H", 0.3333, 0.5, 0.3454], ["H", 0.5, 0.8333, 0.3454], ["H", 0.6667, 0.6667, 0.3454], ["H", 0.6667, 0.1667, 0.3454], ["H", 0.8333, 0.5, 0.3454], ["H", 0.0, 0.8333, 0.3454], ["H", 1.0, 0.3333, 0.3454], ["Ga", 0.9978, 0.5022, 0.9995], ["Ga", 0.164, 0.8339, 0.9991], ["Ga", 0.0, 0.001, 0.9999], ["Ga", 0.1726, 0.3356, 0.0029], ["Ga", 0.3346, 0.6711, 0.996], ["Ga", 0.3343, 0.1648, 0.0015], ["Ga", 0.5045, 0.4983, 0.0025], ["Ga", 0.663, 0.8307, 0.0003], ["Ga", 0.5001, 0.0004, 0.0036], ["Ga", 0.6679, 0.332, 0.0005], ["Ga", 0.8313, 0.6671, 0.9985], ["Ga", 0.8353, 0.1698, 0.0015], ["N", 0.1681, 0.6679, 0.0122], ["N", 0.3289, 0.9965, 0.0144], ["N", 0.1678, 0.1649, 0.0149], ["N", 0.3387, 0.5073, 0.013], ["N", 0.4977, 0.8306, 0.014], ["N", 0.5009, 0.3297, 0.0152], ["N", 0.6689, 0.6687, 0.0144], ["N", 0.8306, 0.9984, 0.0133], ["N", 0.6695, 0.1674, 0.0153], ["N", 0.8312, 0.5013, 0.0135], ["N", 0.9972, 0.8332, 0.0132], ["N", 0.0044, 0.3393, 0.0141], ["Ga", 0.1677, 0.667, 0.055], ["Ga", 0.3318, 0.9991, 0.0564], ["Ga", 0.1668, 0.1658, 0.0566], ["Ga", 0.3346, 0.5025, 0.0558], ["Ga", 0.4993, 0.8317, 0.056], ["Ga", 0.5003, 0.3325, 0.0567], ["Ga", 0.668, 0.6675, 0.0562], ["Ga", 0.8329, 0.9994, 0.0558], ["Ga", 0.6675, 0.1673, 0.0568], ["Ga", 0.833, 0.5005, 0.0557], ["Ga", 0.9995, 0.8331, 0.0555], ["Ga", 0.0005, 0.3348, 0.0563], ["N", 0.0, 0.5, 0.0699], ["N", 0.1667, 0.8333, 0.0699], ["N", 0.0, 0.0, 0.0699], ["N", 0.1667, 0.3333, 0.0699], ["N", 0.3333, 0.6667, 0.0699], ["N", 0.3333, 0.1667, 0.0699], ["N", 0.5, 0.5, 0.0699], ["N", 0.6667, 0.8333, 0.0699], ["N", 0.5, 0.0, 0.0699], ["N", 0.6667, 0.3333, 0.0699], ["N", 0.8333, 0.6667, 0.0699], ["N", 0.8333, 0.1667, 0.0699], ["Ga", 0.0, 0.5, 0.1121], ["Ga", 0.1667, 0.8333, 0.1121], ["Ga", 0.0, 0.0, 0.1121], ["Ga", 0.1667, 0.3333, 0.1121], ["Ga", 0.3333, 0.6667, 0.1121], ["Ga", 0.3333, 0.1667, 0.1121], ["Ga", 0.5, 0.5, 0.1121], ["Ga", 0.6667, 0.8333, 0.1121], ["Ga", 0.5, 0.0, 0.1121], ["Ga", 0.6667, 0.3333, 0.1121], ["Ga", 0.8333, 0.6667, 0.1121], ["Ga", 0.8333, 0.1667, 0.1121], ["N", 0.1667, 0.6667, 0.1259], ["N", 0.3333, 1.0, 0.1259], ["N", 0.1667, 0.1667, 0.1259], ["N", 0.3333, 0.5, 0.1259], ["N", 0.5, 0.8333, 0.1259], ["N", 0.5, 0.3333, 0.1259], ["N", 0.6667, 0.6667, 0.1259], ["N", 0.8333, 1.0, 0.1259], ["N", 0.6667, 0.1667, 0.1259], ["N", 0.8333, 0.5, 0.1259], ["N", 0.0, 0.8333, 0.1259], ["N", 1.0, 0.3333, 0.1259], ["Ga", 0.1667, 0.6667, 0.1681], ["Ga", 0.3333, 1.0, 0.1681], ["Ga", 0.1667, 0.1667, 0.1681], ["Ga", 0.3333, 0.5, 0.1681], ["Ga", 0.5, 0.8333, 0.1681], ["Ga", 0.5, 0.3333, 0.1681], ["Ga", 0.6667, 0.6667, 0.1681], ["Ga", 0.8333, 1.0, 0.1681], ["Ga", 0.6667, 0.1667, 0.1681], ["Ga", 0.8333, 0.5, 0.1681], ["Ga", 0.0, 0.8333, 0.1681], ["Ga", 1.0, 0.3333, 0.1681], ["N", 0.0, 0.5, 0.1819], ["N", 0.1667, 0.8333, 0.1819], ["N", 0.0, 0.0, 0.1819], ["N", 0.1667, 0.3333, 0.1819], ["N", 0.3333, 0.6667, 0.1819], ["N", 0.3333, 0.1667, 0.1819], ["N", 0.5, 0.5, 0.1819], ["N", 0.6667, 0.8333, 0.1819], ["N", 0.5, 0.0, 0.1819], ["N", 0.6667, 0.3333, 0.1819], ["N", 0.8333, 0.6667, 0.1819], ["N", 0.8333, 0.1667, 0.1819], ["Ga", 0.0, 0.5, 0.2242], ["Ga", 0.1667, 0.8333, 0.2242], ["Ga", 0.0, 0.0, 0.2242], ["Ga", 0.1667, 0.3333, 0.2242], ["Ga", 0.3333, 0.6667, 0.2242], ["Ga", 0.3333, 0.1667, 0.2242], ["Ga", 0.5, 0.5, 0.2242], ["Ga", 0.6667, 0.8333, 0.2242], ["Ga", 0.5, 0.0, 0.2242], ["Ga", 0.6667, 0.3333, 0.2242], ["Ga", 0.8333, 0.6667, 0.2242], ["Ga", 0.8333, 0.1667, 0.2242], ["N", 0.1667, 0.6667, 0.238], ["N", 0.3333, 1.0, 0.238], ["N", 0.1667, 0.1667, 0.238], ["N", 0.3333, 0.5, 0.238], ["N", 0.5, 0.8333, 0.238], ["N", 0.5, 0.3333, 0.238], ["N", 0.6667, 0.6667, 0.238], ["N", 0.8333, 1.0, 0.238], ["N", 0.6667, 0.1667, 0.238], ["N", 0.8333, 0.5, 0.238], ["N", 0.0, 0.8333, 0.238], ["N", 1.0, 0.3333, 0.238], ["H", 0.3333, 1.0, 0.26], ["H", 0.1667, 0.1667, 0.26], ["H", 0.3333, 0.5, 0.26], ["H", 0.5, 0.8333, 0.26], ["H", 0.6667, 0.6667, 0.26], ["H", 0.6667, 0.1667, 0.26], ["H", 0.8333, 0.5, 0.26], ["H", 0.0, 0.8333, 0.26], ["H", 1.0, 0.3333, 0.26], ["O", 0.6258, 0.795, 0.9599], ["O", 0.8949, 0.681, 0.9021], ["Nb", 0.0083, 0.6771, 0.9363], ["Hf", 0.9847, 0.6603, 0.6724], ["O", 0.6231, 0.6104, 0.8385], ["O", 0.5899, 0.9664, 0.6985], ["Nb", 0.7593, 0.5055, 0.7479], ["O", 0.0447, 0.3984, 0.8566], ["Hf", 0.5014, 0.6824, 0.8653], ["Hf", 0.9316, 0.1879, 0.7234], ["Hf", 0.1093, 0.2795, 0.8807], ["O", 0.942, 0.094, 0.8559], ["Nb", 0.4285, 0.9365, 0.7221], ["O", 0.586, 0.6787, 0.6892], ["O", 0.3001, 0.5033, 0.8736], ["O", 0.2005, 0.218, 0.9112], ["O", 0.6734, 0.2952, 0.9613], ["O", 0.1039, 0.388, 0.9182], ["O", 0.1264, 0.8263, 0.9594], ["O", 0.4974, 0.0041, 0.9645], ["O", 0.0062, 0.0361, 0.9607], ["Hf", 0.2618, 0.5821, 0.9164], ["O", 0.7962, 0.2612, 0.8081], ["O", 0.3847, 0.6797, 0.8308], ["Hf", 0.2481, 0.984, 0.6759], ["Hf", 0.4283, 0.234, 0.7237], ["Hf", 0.04, 0.1257, 0.8179], ["O", 0.1985, 0.5608, 0.7908], ["O", 0.0444, 0.8749, 0.7677], ["O", 0.5532, 0.7069, 0.7844], ["O", 0.0295, 0.346, 0.7477], ["O", 0.2711, 0.1392, 0.6453], ["O", 0.43, 0.7578, 0.8982], ["Hf", 0.6338, 0.1447, 0.7792], ["Nb", 0.7914, 0.6401, 0.8667], ["Hf", 0.98, 0.4225, 0.7798], ["O", 0.3092, 0.8442, 0.6914], ["O", 0.3721, 0.6805, 0.6448], ["O", 0.9653, 0.5351, 0.8175], ["Hf", 0.2644, 0.2955, 0.6718], ["O", 0.2402, 0.1383, 0.6992], ["Hf", 0.9947, 0.3694, 0.668], ["O", 0.3402, 0.6972, 0.9552], ["O", 0.5459, 0.131, 0.7406], ["O", 0.8562, 0.9635, 0.8008], ["O", 0.7467, 0.1898, 0.87], ["O", 0.5691, 0.4422, 0.7639], ["O", 0.8031, 0.6241, 0.6515], ["O", 0.8803, 0.1989, 0.9627], ["O", 0.4049, 0.8016, 0.749], ["O", 0.0014, 0.5203, 0.6943], ["O", 0.7806, 0.6236, 0.786], ["Hf", 0.9942, 0.7165, 0.7982], ["O", 0.7719, 0.3497, 0.7605], ["O", 0.8239, 0.2384, 0.6957], ["O", 0.7596, 0.4622, 0.8621], ["O", 0.1509, 0.348, 0.6429], ["O", 0.1611, 0.0467, 0.8097], ["O", 0.6961, 0.948, 0.9133], ["O", 0.3658, 0.1757, 0.9613], ["Hf", 0.9509, 0.8554, 0.7304], ["O", 0.1987, 0.3227, 0.9637], ["O", 0.3874, 0.4452, 0.8069], ["O", 0.4568, 0.1174, 0.6903], ["O", 0.5699, 0.9434, 0.7931], ["Nb", 0.7668, 0.0382, 0.8778], ["Hf", 0.2286, 0.4609, 0.8267], ["O", 0.9207, 0.7466, 0.8391], ["O", 0.0061, 0.5264, 0.6417], ["O", 0.0586, 0.3023, 0.8031], ["Nb", 0.5219, 0.1787, 0.9389], ["Nb", 0.7166, 0.906, 0.7745], ["O", 0.1351, 0.6659, 0.9119], ["O", 0.0951, 0.2918, 0.6935], ["O", 0.8333, 0.2106, 0.6437], ["O", 0.9791, 0.532, 0.9604], ["Hf", 0.6467, 0.158, 0.67], ["O", 0.538, 0.4819, 0.9641], ["O", 0.6398, 0.3988, 0.7136], ["O", 0.6933, 0.8607, 0.643], ["O", 0.7662, 0.0812, 0.756], ["O", 0.0597, 0.8495, 0.6948], ["O", 0.1987, 0.2705, 0.8438], ["O", 0.2868, 0.9761, 0.7387], ["O", 0.5177, 0.049, 0.9127], ["Hf", 0.5166, 0.8834, 0.9335], ["O", 0.2197, 0.824, 0.7972], ["O", 0.4454, 0.1023, 0.7951], ["O", 0.1385, 0.8235, 0.6455], ["O", 0.3106, 0.2008, 0.7601], ["O", 0.5052, 0.3083, 0.9156], ["Hf", 0.8593, 0.3674, 0.8447], ["O", 0.9684, 0.5935, 0.7622], ["Nb", 0.2664, 0.0361, 0.7788], ["Hf", 0.5353, 0.8059, 0.6678], ["Hf", 0.3611, 0.3385, 0.9361], ["O", 0.6551, 0.6691, 0.8927], ["O", 0.6437, 0.3114, 0.6481], ["Hf", 0.3583, 0.7603, 0.792], ["O", 0.8314, 0.6447, 0.7158], ["O", 0.5273, 0.993, 0.6445], ["O", 0.8212, 0.6738, 0.9578], ["O", 0.9727, 0.0363, 0.7231], ["O", 0.6465, 0.8841, 0.856], ["O", 0.4198, 0.3927, 0.7009], ["O", 0.9369, 0.1374, 0.9056], ["Hf", 0.6429, 0.6489, 0.9377], ["Hf", 0.6125, 0.5249, 0.6803], ["O", 0.7592, 0.8165, 0.7467], ["Nb", 0.019, 0.1919, 0.9424], ["Nb", 0.5701, 0.5573, 0.7965], ["O", 0.4642, 0.4488, 0.6476], ["O", 0.4248, 0.537, 0.9247]]}, "structure_after_r2scan": {"lattice_angstrom": [[9.567, 5.524, 0.0], [-9.567, 5.524, 0.0], [0.0, 0.0, 46.344]], "sites_fractional": [["Ga", 0.9995, 0.503, 0.6027], ["Ga", 0.1652, 0.8291, 0.6059], ["Ga", 0.998, 0.9991, 0.5987], ["Ga", 0.1637, 0.3371, 0.6035], ["Ga", 0.3372, 0.6669, 0.6063], ["Ga", 0.3284, 0.1629, 0.6064], ["Ga", 0.4915, 0.4918, 0.608], ["Ga", 0.6674, 0.8343, 0.6047], ["Ga", 0.5034, 0.9971, 0.6052], ["Ga", 0.6626, 0.3291, 0.6083], ["Ga", 0.823, 0.6567, 0.6097], ["Ga", 0.8326, 0.1723, 0.6049], ["N", 0.1712, 0.6689, 0.5911], ["N", 0.3323, 0.9977, 0.5929], ["N", 0.1649, 0.1673, 0.5909], ["N", 0.3339, 0.4995, 0.5913], ["N", 0.5015, 0.8327, 0.5904], ["N", 0.4959, 0.3283, 0.5927], ["N", 0.6621, 0.6607, 0.5936], ["N", 0.8341, 0.0046, 0.591], ["N", 0.6645, 0.1672, 0.5911], ["N", 0.8269, 0.4977, 0.5923], ["N", 0.9926, 0.8268, 0.5932], ["N", 0.9984, 0.3355, 0.5899], ["Ga", 0.1686, 0.6672, 0.5494], ["Ga", 0.3339, 1.0, 0.5502], ["Ga", 0.1683, 0.1685, 0.5486], ["Ga", 0.3347, 0.5011, 0.5497], ["Ga", 0.4996, 0.8332, 0.5493], ["Ga", 0.5002, 0.3331, 0.5505], ["Ga", 0.6658, 0.6647, 0.5507], ["Ga", 0.8318, 0.001, 0.5487], ["Ga", 0.666, 0.1674, 0.5497], ["Ga", 0.8311, 0.4991, 0.5501], ["Ga", 0.9984, 0.8298, 0.5496], ["Ga", 0.9997, 0.3335, 0.5487], ["N", 0.0, 0.5, 0.5356], ["N", 0.1667, 0.8333, 0.5356], ["N", 0.0, 0.0, 0.5356], ["N", 0.1667, 0.3333, 0.5356], ["N", 0.3333, 0.6667, 0.5356], ["N", 0.3333, 0.1667, 0.5356], ["N", 0.5, 0.5, 0.5356], ["N", 0.6667, 0.8333, 0.5356], ["N", 0.5, 0.0, 0.5356], ["N", 0.6667, 0.3333, 0.5356], ["N", 0.8333, 0.6667, 0.5356], ["N", 0.8333, 0.1667, 0.5356], ["Ga", 0.0, 0.5, 0.4933], ["Ga", 0.1667, 0.8333, 0.4933], ["Ga", 0.0, 0.0, 0.4933], ["Ga", 0.1667, 0.3333, 0.4933], ["Ga", 0.3333, 0.6667, 0.4933], ["Ga", 0.3333, 0.1667, 0.4933], ["Ga", 0.5, 0.5, 0.4933], ["Ga", 0.6667, 0.8333, 0.4933], ["Ga", 0.5, 0.0, 0.4933], ["Ga", 0.6667, 0.3333, 0.4933], ["Ga", 0.8333, 0.6667, 0.4933], ["Ga", 0.8333, 0.1667, 0.4933], ["N", 0.1667, 0.6667, 0.4795], ["N", 0.3333, 1.0, 0.4795], ["N", 0.1667, 0.1667, 0.4795], ["N", 0.3333, 0.5, 0.4795], ["N", 0.5, 0.8333, 0.4795], ["N", 0.5, 0.3333, 0.4795], ["N", 0.6667, 0.6667, 0.4795], ["N", 0.8333, 1.0, 0.4795], ["N", 0.6667, 0.1667, 0.4795], ["N", 0.8333, 0.5, 0.4795], ["N", 0.0, 0.8333, 0.4795], ["N", 1.0, 0.3333, 0.4795], ["Ga", 0.1667, 0.6667, 0.4373], ["Ga", 0.3333, 1.0, 0.4373], ["Ga", 0.1667, 0.1667, 0.4373], ["Ga", 0.3333, 0.5, 0.4373], ["Ga", 0.5, 0.8333, 0.4373], ["Ga", 0.5, 0.3333, 0.4373], ["Ga", 0.6667, 0.6667, 0.4373], ["Ga", 0.8333, 1.0, 0.4373], ["Ga", 0.6667, 0.1667, 0.4373], ["Ga", 0.8333, 0.5, 0.4373], ["Ga", 0.0, 0.8333, 0.4373], ["Ga", 1.0, 0.3333, 0.4373], ["N", 0.0, 0.5, 0.4235], ["N", 0.1667, 0.8333, 0.4235], ["N", 0.0, 0.0, 0.4235], ["N", 0.1667, 0.3333, 0.4235], ["N", 0.3333, 0.6667, 0.4235], ["N", 0.3333, 0.1667, 0.4235], ["N", 0.5, 0.5, 0.4235], ["N", 0.6667, 0.8333, 0.4235], ["N", 0.5, 0.0, 0.4235], ["N", 0.6667, 0.3333, 0.4235], ["N", 0.8333, 0.6667, 0.4235], ["N", 0.8333, 0.1667, 0.4235], ["Ga", 0.0, 0.5, 0.3813], ["Ga", 0.1667, 0.8333, 0.3813], ["Ga", 0.0, 0.0, 0.3813], ["Ga", 0.1667, 0.3333, 0.3813], ["Ga", 0.3333, 0.6667, 0.3813], ["Ga", 0.3333, 0.1667, 0.3813], ["Ga", 0.5, 0.5, 0.3813], ["Ga", 0.6667, 0.8333, 0.3813], ["Ga", 0.5, 0.0, 0.3813], ["Ga", 0.6667, 0.3333, 0.3813], ["Ga", 0.8333, 0.6667, 0.3813], ["Ga", 0.8333, 0.1667, 0.3813], ["N", 0.1667, 0.6667, 0.3674], ["N", 0.3333, 1.0, 0.3674], ["N", 0.1667, 0.1667, 0.3674], ["N", 0.3333, 0.5, 0.3674], ["N", 0.5, 0.8333, 0.3674], ["N", 0.5, 0.3333, 0.3674], ["N", 0.6667, 0.6667, 0.3674], ["N", 0.8333, 1.0, 0.3674], ["N", 0.6667, 0.1667, 0.3674], ["N", 0.8333, 0.5, 0.3674], ["N", 0.0, 0.8333, 0.3674], ["N", 1.0, 0.3333, 0.3674], ["H", 0.3333, 1.0, 0.3454], ["H", 0.1667, 0.1667, 0.3454], ["H", 0.3333, 0.5, 0.3454], ["H", 0.5, 0.8333, 0.3454], ["H", 0.6667, 0.6667, 0.3454], ["H", 0.6667, 0.1667, 0.3454], ["H", 0.8333, 0.5, 0.3454], ["H", 0.0, 0.8333, 0.3454], ["H", 1.0, 0.3333, 0.3454], ["Ga", 0.9997, 0.5027, 0.999], ["Ga", 0.165, 0.8341, 0.9987], ["Ga", 0.0016, 0.0019, 0.9994], ["Ga", 0.1744, 0.3362, 0.0028], ["Ga", 0.337, 0.6725, 0.9958], ["Ga", 0.3359, 0.1655, 0.0011], ["Ga", 0.5063, 0.499, 0.002], ["Ga", 0.6649, 0.831, 0.0], ["Ga", 0.5014, 0.0011, 0.003], ["Ga", 0.6694, 0.333, 0.0002], ["Ga", 0.8333, 0.6677, 0.9983], ["Ga", 0.8372, 0.1707, 0.0014], ["N", 0.1699, 0.6687, 0.0121], ["N", 0.3306, 0.9971, 0.0141], ["N", 0.1693, 0.1652, 0.0148], ["N", 0.3406, 0.5082, 0.0129], ["N", 0.4997, 0.8318, 0.0137], ["N", 0.5024, 0.3303, 0.015], ["N", 0.6706, 0.6692, 0.0143], ["N", 0.8323, 0.9992, 0.0132], ["N", 0.6708, 0.1682, 0.015], ["N", 0.8334, 0.5018, 0.0134], ["N", 0.999, 0.8342, 0.0131], ["N", 0.0065, 0.3401, 0.014], ["Ga", 0.1678, 0.6671, 0.0549], ["Ga", 0.3319, 0.9992, 0.0562], ["Ga", 0.1669, 0.1657, 0.0564], ["Ga", 0.3349, 0.5027, 0.0556], ["Ga", 0.4994, 0.8319, 0.0558], ["Ga", 0.5005, 0.3325, 0.0565], ["Ga", 0.6682, 0.6676, 0.0561], ["Ga", 0.8331, 0.9995, 0.0557], ["Ga", 0.6675, 0.1673, 0.0566], ["Ga", 0.8332, 0.5006, 0.0556], ["Ga", 0.9996, 0.8333, 0.0554], ["Ga", 0.0008, 0.3351, 0.0561], ["N", 0.0, 0.5, 0.0699], ["N", 0.1667, 0.8333, 0.0699], ["N", 0.0, 0.0, 0.0699], ["N", 0.1667, 0.3333, 0.0699], ["N", 0.3333, 0.6667, 0.0699], ["N", 0.3333, 0.1667, 0.0699], ["N", 0.5, 0.5, 0.0699], ["N", 0.6667, 0.8333, 0.0699], ["N", 0.5, 0.0, 0.0699], ["N", 0.6667, 0.3333, 0.0699], ["N", 0.8333, 0.6667, 0.0699], ["N", 0.8333, 0.1667, 0.0699], ["Ga", 0.0, 0.5, 0.1121], ["Ga", 0.1667, 0.8333, 0.1121], ["Ga", 0.0, 0.0, 0.1121], ["Ga", 0.1667, 0.3333, 0.1121], ["Ga", 0.3333, 0.6667, 0.1121], ["Ga", 0.3333, 0.1667, 0.1121], ["Ga", 0.5, 0.5, 0.1121], ["Ga", 0.6667, 0.8333, 0.1121], ["Ga", 0.5, 0.0, 0.1121], ["Ga", 0.6667, 0.3333, 0.1121], ["Ga", 0.8333, 0.6667, 0.1121], ["Ga", 0.8333, 0.1667, 0.1121], ["N", 0.1667, 0.6667, 0.1259], ["N", 0.3333, 1.0, 0.1259], ["N", 0.1667, 0.1667, 0.1259], ["N", 0.3333, 0.5, 0.1259], ["N", 0.5, 0.8333, 0.1259], ["N", 0.5, 0.3333, 0.1259], ["N", 0.6667, 0.6667, 0.1259], ["N", 0.8333, 1.0, 0.1259], ["N", 0.6667, 0.1667, 0.1259], ["N", 0.8333, 0.5, 0.1259], ["N", 0.0, 0.8333, 0.1259], ["N", 1.0, 0.3333, 0.1259], ["Ga", 0.1667, 0.6667, 0.1681], ["Ga", 0.3333, 1.0, 0.1681], ["Ga", 0.1667, 0.1667, 0.1681], ["Ga", 0.3333, 0.5, 0.1681], ["Ga", 0.5, 0.8333, 0.1681], ["Ga", 0.5, 0.3333, 0.1681], ["Ga", 0.6667, 0.6667, 0.1681], ["Ga", 0.8333, 1.0, 0.1681], ["Ga", 0.6667, 0.1667, 0.1681], ["Ga", 0.8333, 0.5, 0.1681], ["Ga", 0.0, 0.8333, 0.1681], ["Ga", 1.0, 0.3333, 0.1681], ["N", 0.0, 0.5, 0.1819], ["N", 0.1667, 0.8333, 0.1819], ["N", 0.0, 0.0, 0.1819], ["N", 0.1667, 0.3333, 0.1819], ["N", 0.3333, 0.6667, 0.1819], ["N", 0.3333, 0.1667, 0.1819], ["N", 0.5, 0.5, 0.1819], ["N", 0.6667, 0.8333, 0.1819], ["N", 0.5, 0.0, 0.1819], ["N", 0.6667, 0.3333, 0.1819], ["N", 0.8333, 0.6667, 0.1819], ["N", 0.8333, 0.1667, 0.1819], ["Ga", 0.0, 0.5, 0.2242], ["Ga", 0.1667, 0.8333, 0.2242], ["Ga", 0.0, 0.0, 0.2242], ["Ga", 0.1667, 0.3333, 0.2242], ["Ga", 0.3333, 0.6667, 0.2242], ["Ga", 0.3333, 0.1667, 0.2242], ["Ga", 0.5, 0.5, 0.2242], ["Ga", 0.6667, 0.8333, 0.2242], ["Ga", 0.5, 0.0, 0.2242], ["Ga", 0.6667, 0.3333, 0.2242], ["Ga", 0.8333, 0.6667, 0.2242], ["Ga", 0.8333, 0.1667, 0.2242], ["N", 0.1667, 0.6667, 0.238], ["N", 0.3333, 1.0, 0.238], ["N", 0.1667, 0.1667, 0.238], ["N", 0.3333, 0.5, 0.238], ["N", 0.5, 0.8333, 0.238], ["N", 0.5, 0.3333, 0.238], ["N", 0.6667, 0.6667, 0.238], ["N", 0.8333, 1.0, 0.238], ["N", 0.6667, 0.1667, 0.238], ["N", 0.8333, 0.5, 0.238], ["N", 0.0, 0.8333, 0.238], ["N", 1.0, 0.3333, 0.238], ["H", 0.3333, 1.0, 0.26], ["H", 0.1667, 0.1667, 0.26], ["H", 0.3333, 0.5, 0.26], ["H", 0.5, 0.8333, 0.26], ["H", 0.6667, 0.6667, 0.26], ["H", 0.6667, 0.1667, 0.26], ["H", 0.8333, 0.5, 0.26], ["H", 0.0, 0.8333, 0.26], ["H", 1.0, 0.3333, 0.26], ["O", 0.6318, 0.7965, 0.9596], ["O", 0.8979, 0.6748, 0.9023], ["Nb", 0.0128, 0.6764, 0.9359], ["Hf", 0.9895, 0.6576, 0.6722], ["O", 0.6282, 0.6051, 0.8383], ["O", 0.596, 0.9636, 0.6982], ["Nb", 0.7658, 0.5014, 0.7474], ["O", 0.0492, 0.3943, 0.8564], ["Hf", 0.5086, 0.6798, 0.865], ["Hf", 0.9365, 0.1834, 0.7232], ["Hf", 0.1193, 0.2823, 0.8809], ["O", 0.9538, 0.0851, 0.8572], ["Nb", 0.4349, 0.9334, 0.7217], ["O", 0.5906, 0.6734, 0.6884], ["O", 0.3058, 0.5032, 0.8732], ["O", 0.2028, 0.2137, 0.9114], ["O", 0.6771, 0.2996, 0.961], ["O", 0.1194, 0.3925, 0.9191], ["O", 0.1302, 0.8263, 0.9591], ["O", 0.5041, 0.0059, 0.9639], ["O", 0.0059, 0.0353, 0.9601], ["Hf", 0.2704, 0.5875, 0.9161], ["O", 0.8034, 0.2618, 0.807], ["O", 0.3924, 0.6782, 0.8304], ["Hf", 0.2519, 0.9812, 0.676], ["Hf", 0.431, 0.2281, 0.7238], ["Hf", 0.0482, 0.1247, 0.8186], ["O", 0.2068, 0.5592, 0.79], ["O", 0.0526, 0.8733, 0.7669], ["O", 0.5604, 0.703, 0.7842], ["O", 0.0374, 0.3399, 0.7477], ["O", 0.273, 0.136, 0.645], ["O", 0.4395, 0.7606, 0.8977], ["Hf", 0.6414, 0.1416, 0.7785], ["Nb", 0.7954, 0.6357, 0.8663], ["Hf", 0.9886, 0.4204, 0.779], ["O", 0.3155, 0.8414, 0.6909], ["O", 0.3791, 0.6795, 0.6443], ["O", 0.9753, 0.5336, 0.8168], ["Hf", 0.2681, 0.2925, 0.6721], ["O", 0.244, 0.1353, 0.699], ["Hf", 0.0, 0.3677, 0.6681], ["O", 0.3467, 0.6988, 0.955], ["O", 0.5546, 0.1271, 0.7398], ["O", 0.8664, 0.9642, 0.8007], ["O", 0.7523, 0.181, 0.8668], ["O", 0.5754, 0.4384, 0.7635], ["O", 0.8074, 0.6225, 0.651], ["O", 0.8847, 0.2018, 0.9628], ["O", 0.4078, 0.7978, 0.7486], ["O", 0.0059, 0.5185, 0.6942], ["O", 0.7874, 0.6209, 0.7853], ["Hf", 0.0002, 0.713, 0.7977], ["O", 0.7798, 0.3458, 0.7592], ["O", 0.83, 0.2358, 0.6957], ["O", 0.7649, 0.4587, 0.8612], ["O", 0.1546, 0.3449, 0.6427], ["O", 0.1674, 0.0451, 0.8094], ["O", 0.706, 0.9435, 0.9126], ["O", 0.3699, 0.1758, 0.9611], ["Hf", 0.955, 0.8518, 0.7299], ["O", 0.2032, 0.3199, 0.9641], ["O", 0.3922, 0.442, 0.8061], ["O", 0.4609, 0.114, 0.6899], ["O", 0.5766, 0.9405, 0.7926], ["Nb", 0.7764, 0.0344, 0.8767], ["Hf", 0.2357, 0.4602, 0.8263], ["O", 0.9253, 0.742, 0.839], ["O", 0.0101, 0.5242, 0.6415], ["O", 0.0646, 0.2995, 0.8032], ["Nb", 0.5276, 0.1796, 0.9385], ["Nb", 0.7235, 0.9021, 0.775], ["O", 0.1418, 0.6686, 0.9116], ["O", 0.0997, 0.2895, 0.6935], ["O", 0.8378, 0.2115, 0.6434], ["O", 0.9836, 0.5303, 0.9598], ["Hf", 0.6517, 0.1578, 0.6702], ["O", 0.5407, 0.4837, 0.9638], ["O", 0.6439, 0.3918, 0.7134], ["O", 0.6978, 0.8598, 0.6429], ["O", 0.7722, 0.0755, 0.7555], ["O", 0.0644, 0.8454, 0.6947], ["O", 0.2067, 0.2711, 0.844], ["O", 0.2964, 0.9817, 0.7373], ["O", 0.5339, 0.0554, 0.9122], ["Hf", 0.5279, 0.8872, 0.9327], ["O", 0.2257, 0.8217, 0.7965], ["O", 0.4526, 0.0991, 0.7938], ["O", 0.1432, 0.8224, 0.6452], ["O", 0.3131, 0.1979, 0.7602], ["O", 0.5066, 0.3055, 0.915], ["Hf", 0.8659, 0.3654, 0.8438], ["O", 0.9756, 0.5917, 0.7615], ["Nb", 0.2713, 0.0327, 0.7785], ["Hf", 0.5405, 0.8026, 0.6679], ["Hf", 0.364, 0.3374, 0.9359], ["O", 0.6606, 0.666, 0.8924], ["O", 0.6488, 0.3116, 0.6481], ["Hf", 0.3648, 0.7589, 0.7917], ["O", 0.8343, 0.6395, 0.7153], ["O", 0.5339, 0.9942, 0.6443], ["O", 0.8245, 0.6741, 0.9579], ["O", 0.9749, 0.0299, 0.7212], ["O", 0.6574, 0.8791, 0.8551], ["O", 0.4248, 0.3877, 0.7007], ["O", 0.9392, 0.1523, 0.9055], ["Hf", 0.6486, 0.6502, 0.9372], ["Hf", 0.6163, 0.5181, 0.6803], ["O", 0.7651, 0.8142, 0.7466], ["Nb", 0.0222, 0.1937, 0.9423], ["Nb", 0.5754, 0.5519, 0.7962], ["O", 0.4682, 0.4458, 0.6473], ["O", 0.4313, 0.5366, 0.9239]]}, "definitions": "The barrier for holes is the channel's valence edge less the insulator's, and that for electrons is the insulator's conduction edge less the channel's. By our own rule, the glass's valence edge passes over one filled level for every 20 anions, which in oxides usually puts it 0.2 to 0.7 eV under the highest, and with nitrogen can put it further. Its conduction edge passes over up to as many empty levels that are spread over fewer than ten atoms.", "run_times": ["r²SCAN and HSE06 on the channel's crystal (4 atoms): 11 s on 16 vCPUs (Intel Xeon).", "melt, quench and vibrations of the glass with PET-MAD, 6 runs (104 atoms): 2,087 to 2,902 s each on 4 vCPUs (AMD EPYC).", "r²SCAN relaxation of the glass in the DFT code, 6 runs (104 atoms): 132 to 905 s each on 16 vCPUs (AMD EPYC, Intel Xeon).", "levels of the glass in the DFT code, once with HSE06 and twice with dielectric-dependent PBE0, 6 runs (104 atoms): 396 to 592 s each on 16 vCPUs (AMD EPYC, Intel Xeon).", "melt and quench of the insulator on the channel with PET-MAD, 10 runs (281 atoms): 957 to 2,094 s each on 16 vCPUs (AMD EPYC).", "r²SCAN relaxation of the stack in the DFT code, 10 runs (371 atoms): 484 to 1,614 s each on 16 vCPUs (Intel Xeon)."]}